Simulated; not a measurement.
{"material": "amorphous SiO₂/largely crystalline HfO₂ with an oxide layer of 50% B and 50% Bi", "family": "dipole layers between amorphous silica and largely crystalline hafnia", "design": {"dopant": "Bi", "codopant": "B", "share": 50}, "added_cations_1e14_per_cm2": {"B": 3.63, "Bi": 3.63}, "method": "Learned potentials made this structure. NEP89 quenched the two films, and PET-MAD relaxed them, and then, with every mass set to 25 u, melted the middle of the stack at 5000 K, held it at 3200 K for 4.5 ps, cooled it to 1400 K in 9 ps and then to 100 K, and relaxed it. r²SCAN at 500 eV (PAW, Γ point, dipole correction) then relaxed it for up to 12 steps, towards 0.12 eV/Å. Atoms tagged 0 stayed where the potentials put them, and those tagged 2 moved as one body. The undoped stacks' and crystalline oxides' values were calculated beforehand in the DFT code, with the same PAW files. A threshold shift is the vacuum step of a blank, which is the same stack with a layer of HfO₂, less this stack's.", "check_against_measurements": "This method missed its check: for six elements, differences between mean shifts were 0.32 V off, where 0.25 was allowed and predicting no change gives 0.44. That supports a large change's direction, and not its size. The other quantities are unchecked. No measured shift was compared for B. No measured shift was compared for Bi.", "limits": "There is no silicon channel, gate metal or fixed charge, and the layer was put at the interface by hand. The potentials have no explicit long-range electrostatics. PET-MAD's energies favour large dipoles more than r²SCAN's do, so it probably exaggerates differences between layers. The slab's free faces can set its gap. The melt's height is fixed by an assumed volume for each oxide, which the added thickness mostly repeats.", "note": "This is one small glass. Its step scatters from glass to glass by 0.6 to 1.2 V, depending on the layer, so only the mean of many is a prediction. A state's shares are as the DFT code divides it among the atoms, and another division would give other shares.", "zero_of_the_shifts": "The blank only adds HfO₂ to HfO₂, which should shift nothing, yet its vacuum step lies 0.26 ± 0.05 V from that of the stack with no layer, for an unknown cause. So the zero of these shifts is unsure by about that much, and those from the blank were mostly more negative than the measured ones.", "threshold_shift_of_all_cells_V": {"mean": -0.601, "standard_error": 0.066, "cells": 128, "mean_from_the_stack_with_no_layer": -0.336}, "r2SCAN": {"vacuum_step_hafnia_less_silica_eV": 0.208, "slab_gap_eV": 3.456, "highest_filled_state_shares": {"O": 0.95, "Si": 0.0, "Hf": 0.04, "B": 0.0, "Bi": 0.0}, "lowest_empty_state_shares": {"O": 0.46, "Si": 0.03, "Hf": 0.01, "B": 0.0, "Bi": 0.49}, "threshold_shift_V": -1.816, "largest_force_left_eV_per_angstrom": 0.596, "dopants": {"B": {"effective_coordination_number": 3.16, "oxygen_bond_angstrom": 1.401, "share_of_its_oxygens_on_Si": 0.15, "share_of_its_oxygens_on_Hf": 0.77}, "Bi": {"effective_coordination_number": 3.2, "oxygen_bond_angstrom": 2.135, "share_of_its_oxygens_on_Si": 0.36, "share_of_its_oxygens_on_Hf": 0.45}}, "Si_O_Si_bridges": 44, "oxygens_on_one_Si": 8, "O_O_bonds": 0}, "structure_from_the_learned_potentials": {"cell_angstrom": [10.5, 10.5, 29.0], "elements": "O O O Si O Si O Si O O O Si Si O Si O Si O O Si O O O Si Si O O O Si Si O Si O Si O Si O Si O Si O O Si O Si O O O O Si O O O O O O O O O O Si O Si O Si O O O O O Si O Hf Hf O Hf O O O O O O Hf O Hf Hf O Hf O Hf O O O O O Hf Hf Hf O O Hf O Hf O O O O Hf Hf O O O Hf O O O Hf O O Hf O O O Hf O O O O O O Hf O Hf O O O Hf O O Hf O O Hf O O O O B B O O Bi O Bi Bi B O O B O O O Bi O", "tags": "11101001101000111110100100000011100101010110010010110101001111001000111022211212212212111122111211121212112121212212112221222121211121221212122111111111111111111111", "positions_angstrom": [[2.514, 5.88, 9.898], [3.485, 1.65, 11.359], [4.711, 0.166, 9.765], [3.048, 6.274, 8.427], [5.764, 5.845, 9.846], [3.704, 4.766, 5.961], [3.866, 1.414, 7.472], [3.513, 0.099, 10.833], [10.06, 6.254, 13.218], [5.513, 8.206, 5.347], [6.667, 4.732, 12.083], [8.765, 9.824, 6.279], [5.03, 0.634, 8.289], [2.208, 0.648, 5.523], [4.81, 9.009, 13.18], [6.171, 8.559, 12.461], [5.658, 7.226, 8.984], [9.605, 8.136, 15.194], [8.571, 1.588, 9.774], [8.962, 6.721, 6.471], [2.239, 6.215, 12.445], [8.94, 5.704, 7.75], [10.147, 10.12, 5.435], [2.451, 5.111, 11.315], [7.987, 1.631, 8.266], [7.657, 6.452, 5.5], [0.04, 3.918, 8.908], [5.44, 9.821, 7.397], [5.764, 9.775, 5.79], [8.961, 4.293, 8.547], [2.241, 10.032, 10.008], [0.026, 7.652, 13.997], [0.942, 1.592, 9.178], [3.611, 1.467, 5.871], [2.461, 5.691, 5.358], [7.163, 8.593, 11.195], [8.666, 0.412, 7.469], [9.169, 0.449, 10.778], [1.766, 6.825, 7.605], [0.995, 10.462, 9.065], [6.324, 6.992, 7.544], [8.007, 4.41, 9.856], [3.985, 3.021, 10.63], [6.371, 1.542, 8.339], [6.106, 6.777, 5.939], [0.033, 8.68, 12.697], [8.414, 3.063, 7.617], [5.112, 5.533, 5.535], [7.935, 10.014, 11.227], [1.471, 6.856, 5.996], [6.305, 8.432, 9.815], [10.161, 9.964, 9.866], [4.819, 0.511, 5.195], [3.744, 4.237, 11.683], [8.879, 8.308, 6.876], [5.53, 3.252, 10.2], [3.632, 4.993, 7.582], [3.628, 3.132, 5.549], [3.796, 9.642, 12.071], [9.938, 1.219, 11.964], [2.796, 6.73, 13.938], [8.168, 7.349, 11.228], [1.202, 9.896, 5.941], [1.726, 8.403, 5.462], [6.505, 4.56, 10.502], [1.096, 9.805, 7.546], [4.09, 7.516, 8.625], [7.354, 10.024, 5.463], [5.061, 10.125, 14.309], [2.897, 3.202, 9.393], [1.267, 3.123, 9.598], [10.402, 6.494, 5.729], [3.982, 9.335, 23.371], [9.238, 9.33, 23.383], [5.128, 0.582, 23.805], [2.578, 9.478, 19.704], [1.69, 3.901, 20.199], [0.202, 2.33, 21.987], [4.877, 6.348, 16.797], [5.454, 5.834, 21.986], [5.124, 4.085, 23.8], [7.348, 6.158, 17.969], [3.978, 5.832, 23.371], [7.984, 2.33, 21.8], [6.675, 5.975, 16.081], [1.32, 0.582, 22.269], [6.951, 4.132, 20.147], [8.038, 9.329, 19.679], [9.432, 4.222, 19.646], [8.322, 5.798, 19.739], [0.205, 9.332, 21.988], [7.98, 5.834, 21.8], [1.372, 0.7, 20.015], [0.843, 6.535, 18.349], [1.741, 1.436, 17.619], [1.314, 7.581, 22.265], [2.656, 2.34, 19.288], [8.288, 2.593, 19.657], [6.819, 7.574, 20.135], [2.688, 0.587, 23.744], [2.271, 5.706, 19.488], [10.382, 7.576, 23.798], [5.463, 7.424, 18.504], [5.124, 7.582, 23.802], [9.182, 0.605, 19.867], [6.959, 7.813, 15.659], [7.942, 0.582, 23.762], [10.443, 0.411, 18.303], [3.979, 2.332, 23.373], [9.517, 2.25, 17.951], [2.727, 5.829, 21.782], [9.803, 0.359, 16.151], [1.316, 4.08, 22.266], [2.733, 9.343, 21.783], [9.091, 9.404, 17.97], [5.46, 9.335, 21.992], [8.286, 9.2, 16.175], [4.075, 7.697, 13.754], [2.685, 4.083, 23.739], [9.236, 2.328, 23.383], [0.199, 5.829, 21.983], [6.648, 0.407, 20.12], [7.939, 7.583, 23.756], [6.57, 4.083, 22.282], [10.381, 4.079, 23.801], [2.735, 4.304, 18.014], [2.732, 2.33, 21.782], [5.758, 3.89, 16.763], [2.685, 7.584, 23.734], [1.554, 7.539, 14.564], [5.365, 0.371, 18.515], [6.66, 9.237, 18.078], [9.234, 5.828, 23.382], [5.043, 0.482, 16.5], [7.938, 4.081, 23.756], [7.988, 9.34, 21.801], [3.765, 4.421, 16.367], [10.386, 0.579, 23.803], [4.095, 6.449, 19.433], [6.574, 0.583, 22.286], [3.802, 0.675, 19.76], [5.458, 2.332, 21.992], [6.569, 7.583, 22.283], [0.143, 2.555, 14.809], [1.576, 7.637, 20.231], [7.948, 3.135, 13.333], [3.187, 5.472, 14.813], [0.46, 7.67, 19.086], [5.739, 0.104, 15.417], [3.169, 2.809, 15.456], [4.604, 2.493, 18.34], [1.862, 1.272, 15.468], [7.139, 0.206, 15.4], [8.707, 2.136, 15.987], [9.997, 3.156, 12.85], [5.766, 2.93, 17.735], [6.881, 2.176, 18.047], [1.245, 3.958, 11.084], [7.186, 4.284, 13.277], [9.59, 7.591, 19.668], [0.953, 9.031, 18.53], [4.175, 9.034, 18.555], [10.211, 7.196, 11.289], [6.937, 4.977, 14.404]]}, "structure_after_r2SCAN": {"cell_angstrom": [10.5, 10.5, 29.0], "elements": "O O O Si O Si O Si O O O Si Si O Si O Si O O Si O O O Si Si O O O Si Si O Si O Si O Si O Si O Si O O Si O Si O O O O Si O O O O O O O O O O Si O Si O Si O O O O O Si O Hf Hf O Hf O O O O O O Hf O Hf Hf O Hf O Hf O O O O O Hf Hf Hf O O Hf O Hf O O O O Hf Hf O O O Hf O O O Hf O O Hf O O O Hf O O O O O O Hf O Hf O O O Hf O O Hf O O Hf O O O O B B O O Bi O Bi Bi B O O B O O O Bi O", "tags": "11101001101000111110100100000011100101010110010010110101001111001000111022211212212212111122111211121212112121212212112221222121211121221212122111111111111111111111", "positions_angstrom": [[2.472, 5.79, 9.85], [3.505, 1.564, 11.416], [4.687, 0.149, 9.75], [3.048, 6.274, 8.427], [5.732, 5.8, 9.828], [3.704, 4.766, 5.961], [3.866, 1.414, 7.472], [3.48, 0.041, 10.808], [9.878, 6.045, 13.162], [5.513, 8.206, 5.347], [6.592, 4.704, 12.119], [8.765, 9.824, 6.279], [5.03, 0.634, 8.289], [2.208, 0.648, 5.523], [4.557, 8.781, 13.123], [6.054, 8.547, 12.538], [5.648, 7.196, 8.993], [9.302, 7.84, 15.143], [8.524, 1.538, 9.788], [8.962, 6.721, 6.471], [1.972, 6.172, 12.306], [8.94, 5.704, 7.75], [10.147, 10.12, 5.435], [2.331, 5.024, 11.266], [7.987, 1.631, 8.266], [7.657, 6.452, 5.5], [0.04, 3.918, 8.908], [5.44, 9.821, 7.397], [5.764, 9.775, 5.79], [8.961, 4.293, 8.547], [2.2, 10.057, 9.958], [-0.202, 7.433, 13.981], [0.835, 1.576, 9.136], [3.611, 1.467, 5.871], [2.461, 5.691, 5.358], [7.057, 8.539, 11.267], [8.666, 0.412, 7.469], [9.102, 0.389, 10.8], [1.766, 6.825, 7.605], [0.93, 10.452, 9.06], [6.324, 6.992, 7.544], [7.97, 4.398, 9.846], [3.944, 2.964, 10.693], [6.371, 1.542, 8.339], [6.106, 6.777, 5.939], [-0.17, 8.498, 12.71], [8.414, 3.063, 7.617], [5.112, 5.533, 5.535], [7.88, 9.933, 11.25], [1.471, 6.856, 5.996], [6.24, 8.401, 9.859], [10.109, 9.93, 9.866], [4.819, 0.511, 5.195], [3.637, 4.2, 11.704], [8.879, 8.308, 6.876], [5.485, 3.224, 10.253], [3.632, 4.993, 7.582], [3.628, 3.132, 5.549], [3.671, 9.427, 11.924], [9.841, 1.145, 12.006], [2.537, 6.527, 13.83], [7.998, 7.25, 11.307], [1.202, 9.896, 5.941], [1.726, 8.403, 5.462], [6.469, 4.533, 10.532], [1.096, 9.805, 7.546], [4.09, 7.516, 8.625], [7.354, 10.024, 5.463], [4.486, 9.833, 14.326], [2.851, 3.1, 9.449], [1.212, 3.067, 9.62], [10.402, 6.494, 5.729], [2.792, 8.72, 23.421], [8.048, 8.716, 23.433], [3.938, -0.032, 23.855], [1.536, 8.739, 19.715], [0.663, 3.332, 20.157], [-0.988, 1.716, 22.036], [3.972, 6.057, 16.809], [4.264, 5.219, 22.036], [3.934, 3.47, 23.85], [6.39, 5.547, 17.981], [2.788, 5.217, 23.42], [6.794, 1.716, 21.85], [5.774, 5.553, 16.147], [0.129, -0.032, 22.318], [5.757, 3.556, 20.178], [6.932, 8.728, 19.73], [8.255, 3.559, 19.809], [7.162, 5.151, 19.81], [-0.985, 8.717, 22.038], [6.789, 5.219, 21.849], [0.32, 0.002, 20.107], [-0.554, 5.94, 18.478], [0.704, 0.959, 17.822], [0.124, 6.966, 22.314], [1.62, 1.613, 19.608], [7.076, 1.938, 19.741], [5.633, 6.936, 20.178], [1.498, -0.028, 23.794], [1.041, 5.214, 19.458], [9.191, 6.962, 23.848], [4.262, 7.035, 18.558], [3.934, 6.968, 23.852], [8.106, -0.03, 19.958], [6.437, 7.304, 15.693], [6.752, -0.032, 23.812], [9.4, -0.14, 18.439], [2.789, 1.717, 23.423], [8.336, 1.63, 18.047], [1.537, 5.214, 21.831], [9.093, -0.06, 16.2], [0.125, 3.466, 22.316], [1.543, 8.728, 21.833], [7.933, 8.942, 17.923], [4.269, 8.72, 22.041], [7.768, 8.725, 16.017], [3.883, 7.39, 13.594], [1.494, 3.469, 23.789], [8.046, 1.713, 23.433], [-0.991, 5.214, 22.033], [5.573, -0.029, 20.182], [6.749, 6.968, 23.806], [5.38, 3.468, 22.332], [9.191, 3.464, 23.85], [1.702, 4.389, 17.79], [1.542, 1.715, 21.832], [4.618, 3.442, 16.888], [1.495, 6.97, 23.784], [1.338, 7.334, 14.554], [4.296, -0.122, 18.585], [5.468, 8.708, 18.297], [8.043, 5.214, 23.432], [4.243, 0.122, 16.513], [6.748, 3.467, 23.806], [6.798, 8.725, 21.85], [2.782, 4.092, 16.25], [9.195, -0.035, 23.853], [2.648, 6.531, 19.58], [5.384, -0.031, 22.335], [2.782, -0.008, 19.963], [4.268, 1.718, 22.042], [5.379, 6.969, 22.333], [-0.61, 2.109, 15.029], [0.255, 7.078, 20.298], [7.78, 3.048, 13.366], [2.824, 5.14, 14.546], [-0.797, 7.126, 19.196], [5.036, -0.249, 15.518], [2.132, 2.462, 15.442], [3.358, 2.049, 18.446], [0.992, 0.77, 15.706], [6.449, -0.233, 15.571], [7.843, 1.682, 16.013], [9.844, 2.99, 13.109], [4.557, 2.466, 17.853], [5.657, 1.699, 18.172], [1.142, 3.859, 11.101], [6.897, 4.113, 13.337], [8.338, 7.146, 19.758], [-0.183, 8.452, 18.568], [2.99, 8.676, 18.297], [10.036, 7.044, 11.265], [6.33, 4.528, 14.489]]}, "run_times": ["melt and quench of 2 cells with the learned potential PET-MAD, 64 runs (164 atoms): 2,165 to 8,249 s each on 4 vCPUs (AMD EPYC, Intel Xeon).", "r²SCAN relaxation, 128 runs (164 atoms): 113 to 926 s each on 16 vCPUs (AMD EPYC, Intel Xeon).", "HSE06 single point, 4 runs (164 atoms): 850 to 1,168 s each on 16 vCPUs (Intel Xeon)."]}